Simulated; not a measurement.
{"formula": "Sr3AlSb3", "space_group": "Cmce", "property": "point defect", "of": {"defect": "Si on Al's site"}, "method": {"name": "r²SCAN+rVV10 supercell at one k-point, searched from several starting structures in PBEsol, corrected for its size, and set against HSE06's band edges", "program": "VASP 6.6.1, with our DFT code for the band edges and the permittivity, and pydefect 0.10.1 for the correction", "known_error": "Twenty donors' levels were 0.15 eV from measured ones on average, but the seven deeper than 0.1 eV were 0.4 off and the worst 1.4; formation energies were 0.5 eV off for Schottky and Frenkel pairs, nearly all in halides, and a like calculation of neutral oxygen vacancies was 0.8 eV off."}, "notes": ["Charges from +1 to −1 were calculated, in a supercell of 56 atoms whose images lie 10.8 Å apart. There, at one k-point, VASP relaxed seven defect structures with PBEsol, and then, with r²SCAN+rVV10, the best at each charge that the defect held. A relaxation stops, often at its first step in the second functional, once it is predicted to gain under 4 meV more in the first or 8 meV in the second, and that gain is counted. One that runs out of steps may have up to 50 meV left. The size correction (after Kumagai and Oba) uses a static permittivity of 15.0 to 16.7 by axis.", "Only the nearest neighbours are listed, so longer bonds may be left out.", "The remaining notes are on the crystal's structure and ground state.", "Without spin–orbit coupling, a narrow gap in r²SCAN+rVV10 of a compound of Sb, Te, Hg or Tl can be too wide as well as too narrow.", "With spin–orbit coupling a gap in r²SCAN+rVV10 is usually too narrow, so it needn't be nearer the real one than the gap without."], "caution": "The crystal's structure or ground state is in some doubt; see the notes after the results.", "values": {"host_band_gap_eV": 1.02, "stable_charges": [1, 0], "transition_levels": [{"charges": "+1/0", "above_valence_band_eV": 0.83, "below_conduction_band_eV": 0.2}], "formation_energy_with_fermi_level_at_valence_band_top_eV": {"+1": 0.07, "0": 0.9, "-1": 1.94}, "formation_energy_with_fermi_level_in_mid_gap_eV": 0.58, "growth_for_these_energies": {"favours_the_defect": "most", "chemical_potentials_from_elements_at_0_K_eV": {"Si": 0.0, "Al": -0.57}, "in_equilibrium_with": ["elemental Si", "solid SrSb (structure by analogy)"]}, "unpaired_electrons": {"+1": 0, "0": 1}, "capture_of_a_carrier": {"charge_before": 0, "captures": "hole", "zero_phonon_line_eV": 0.83, "relaxation_energy_eV": 0.18, "mean_phonon_energy_meV": 17, "huang_rhys_factor": 10.4, "classical_barrier_to_nonradiative_capture_eV": 0.58, "emission_peak_if_radiative_eV": 0.65, "emission_width_at_300_K_eV": 0.23}}, "structure": {"cell": {"a": 20.421, "b": 6.906, "c": 13.524}, "sites": [["Sr", "8f", 0, 0.1888, 0.1466], ["Sr", "16g", 0.1758, 0.1968, 0.8703], ["Al", "8d", 0.4138, 0, 0], ["Sb", "8f", 0, 0.2125, 0.3929], ["Sb", "16g", 0.1605, 0.2115, 0.6223]], "relaxed_in": "r²SCAN+rVV10", "starting_structure": "a calculated one from the Materials Project"}, "ground_state": {"method": "r²SCAN+rVV10", "program": "our DFT code", "energy_above_hull_meV_per_atom": 0, "magnetic_order": "none"}, "notes_on_the_results": {"notes": ["Aligned by the mean electrostatic potential, HSE06's valence-band top lies 0.18 eV below r²SCAN+rVV10's, and its conduction-band bottom 0.07 eV above r²SCAN+rVV10's, whose gap is 0.77 eV with the supercell's settings. These values leave out spin–orbit coupling, which narrows the ground state's gap by 0.18 eV. Unless it is said below, a deep level stays put while those edges move, so its depth changes by that edge's shift.", "No negative state was found to be stable in the gap (though the crossing (0/−1) lies only 0.02 eV inside the conduction band).", "At a charge of +1, it has 4 Sb at 2.60 to 2.64 Å, where Al had 4 Sb at 2.68 to 2.71 Å. At a charge of 0, with one unpaired electron and 45% of the atoms' spin on one Si and two Sb, it has 4 Sb at 2.65 to 2.71 Å, where Al had 4 Sb at 2.68 to 2.71 Å.", "At a charge of 0 the defect can capture a hole from the valence-band top, which frees 0.83 eV. The atoms then move, by 2.1 amu^½ Å in mass-weighted distance, and give 0.18 eV to phonons, so the emission peaks at 0.65 eV. Of that relaxation, 0.07 eV is the correction for the cell's size, mostly for the ions' polarisation beyond it. The motion and its forces are only those within the cell. By the forces that set off that motion, the phonons' mean energy is 17 meV, and so the Huang–Rhys factor is 10. That makes the band 0.13 eV wide at half its height in the cold, and 0.23 eV at 300 K. The two states' parabolas cross 0.58 eV up, which is the classical barrier to capture without light. Any error in HSE06's gap passes into these energies. Stiff modes rule the phonons' mean energy, so the Huang–Rhys factor is a lower bound. In our tests in GaN, this method's emission peaks were 0.15 to 0.9 eV too low.", "The remaining notes are on the crystal's structure and ground state.", "The ground state's band edges weren't searched for again with spin–orbit coupling, so its gap with that may be too wide."]}, "run_times": {"this_property": ["Our DFT code, r²SCAN single point (28 atoms, 12 k-points): 20 s on 4 vCPUs (Intel Xeon).", "Our DFT code, r²SCAN single point (28 atoms, 48 k-points): 72 s on 16 vCPUs (Intel Xeon).", "Our DFT code, r²SCAN single point with band energies, 3 runs (28 atoms): from 20 s (45 k-points, bands at 4 k-points) to 64 s (45 k-points, bands at 49 k-points) on 16 vCPUs (Intel Xeon), summing to 1.9 min.", "Our DFT code, HSE06 single point (28 atoms, 6 k-points): 78 s on 32 vCPUs (Intel Xeon).", "Our DFT code, r²SCAN DFPT Γ-point phonons, permittivity and Born charges with their ground state (28 atoms, 45 k-points, 128-point k-mesh for the field's response in a reduced basis): 33 min on 32 vCPUs (Intel Xeon).", "pydefect, finite-size charge corrections, 10 runs: 2 to 3 s each on 4 vCPUs (AMD EPYC), summing to 24 s.", "Its runs, timed or not, include those on the perfect crystal, and any on an element, but not those behind its hull of competing phases."]}}